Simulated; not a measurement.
{"formula": "Cs2Se5", "space_group": "P2_12_12_1", "property": "refractive index and optical absorption", "method": {"name": "r²SCAN+rVV10 by independent particles, moved to HSE06's gap, without excitons, local fields, phonons or spin–orbit coupling", "program": "dft", "known_error": "In our tests on 54 crystals with direct gaps over 1.2 eV, it missed the refractive index measured below the gap by 3% on average, while Abbe numbers were about a quarter too high, and absorption near the edge was often only half the measured."}, "notes": ["Local fields, which are strong in a molecule or a molecular ion, would lower the index most along its bonds, and can halve the birefringence.", "The onsets share the error of HSE06's gap. In our tests on 150 semiconductors to which it gave 1 to 4 eV, HSE06 missed the measured gap by 0.3 eV on average, and was up to about 1 eV too narrow in ionic ones.", "The remaining notes are on the crystal's structure and ground state.", "The gap in r²SCAN+rVV10 is typically 20 to 30% too narrow, by our tests."], "values": {"refractive_index_at_long_wavelengths": 2.35, "electronic_permittivity": 5.53, "refractive_index_at_589_nm": 2.82, "refractive_index_at_589_nm_by_polarisation": {"along a": 2.86, "along b": 2.85, "along c": 2.73}, "birefringence_at_long_wavelengths": 0.147, "birefringence_at_589_nm": 0.129, "abbe_number": null, "onset_of_direct_absorption_at_1_per_μm_eV": 1.77, "onset_above_band_gap_eV": 0.06, "onset_of_direct_absorption_at_10_per_μm_eV": 2.15, "direct_absorption_at_589_nm_per_μm": 9.4, "efficiency_of_an_ideal_solar_cell_0.5_μm_thick_by_direct_absorption_percent": 26.4}, "structure": {"cell": {"a": 7.037, "b": 7.422, "c": 18.608}, "sites": [["Cs", "4a", 0.0832, 0.252, 0.1591], ["Cs", "4a", 0.1132, 0.4178, 0.5135], ["Se", "4a", 0.0416, 0.6232, 0.7994], ["Se", "4a", 0.0661, 0.7553, 0.1605], ["Se", "4a", 0.0727, 0.3695, 0.8764], ["Se", "4a", 0.0981, 0.9229, 0.5183], ["Se", "4a", 0.2519, 0.8463, 0.8473]], "relaxed_in": "r²SCAN+rVV10", "starting_structure": "a calculated one from the Materials Project"}, "ground_state": {"method": "r²SCAN+rVV10", "program": "dft", "energy_above_hull_meV_per_atom": 0, "magnetic_order": "none"}, "notes_on_the_results": {"notes": ["Every transition is moved up by 0.61 eV, which makes the least direct gap 1.72 eV, as in HSE06. That is also its band gap.", "The transition across r²SCAN+rVV10's least direct gap, at Γ, is weak: its Kane energy 2|p|²/m is 0.16 eV, as a mean over polarisations (0.47 along a, 0.00 along b and 0.00 along c). That is summed over the 2 transitions within about 0.03 eV of the lowest. The first transition at that point whose mean Kane energy is 1 eV or more lies 2.14 eV higher.", "Some polarisation reaches 1 per μm at 1.74 eV, and at 1.87 eV all of them do, a spread of 0.13 eV. By axis, it is first reached at 1.74 eV along a, 1.84 eV along b and 1.87 eV along c.", "Up to 9 eV, the mean ε₂, smoothed by 0.1 eV, has peaks of 3.5 at 2.9 eV, 3.8 at 3.8 eV, 3.4 at 4.4 eV and 6.4 at 7.7 eV.", "Light of 589 nm lies above the direct gap, so the index there is the real part of a complex one, which we haven't tested and which can change fast with the wavelength. The mean index doesn't rise from 656 nm to 486, where it is 2.81 and 2.54, so it has no Abbe number.", "Sunlight (AM1.5G) offers 22.0 mA/cm² above the band gap of 1.72 eV, of which a film 500 nm thick on a mirror, with no reflection at its front, absorbs 20.2. With only the radiative loss of a perfect absorber with that gap, a film's efficiency would be 26.4%."]}, "run_times": {"this_property": ["HSE06 single point with band energies (28 atoms, 8 k-points, bands at 4 k-points): 75 s on 32 vCPUs (Intel Xeon).", "r²SCAN+rVV10 single point with independent-particle optics (28 atoms, 18 k-points, 361 bands, k·p interpolation between the k-points): 5.5 min on 4 vCPUs (AMD EPYC).", "r²SCAN+rVV10 single point with independent-particle optics (28 atoms, 18 k-points, 1 k-point for the optics, 47 empty bands): 53 s on 16 vCPUs (AMD EPYC).", "Together these used 76 vCPU-minutes."]}}